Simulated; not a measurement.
{"formula": "Y2Au4Al", "space_group": "R-3m", "property": "orbital make-up of the electronic states", "method": {"name": "r²SCAN, with Löwdin's projections of the states", "program": "our DFT code", "known_error": "In our tests on 61 crystals, our DFT code and VASP agreed within 0.05 eV on a centre and 1 point on a share nine times in ten, but another choice of orbitals often changes a share by 10 to 60% of itself, and typically moves a centre by 0.1 eV, or by 0.3 for an early metal's d and 0.7 for a metal's p."}, "notes": ["Our DFT code projects the states on free atoms' orbitals, made orthogonal by Löwdin's method, and our own script averages over energy, so counts and shares are approximate.", "A shell's centre is the mean energy of the middle 80% of its filled states, over all its element's atoms, and its marks are the means around their 10% and 90% points. Its count includes its share of the bonds, so a formally empty shell has one too.", "Energies are from the Fermi level, and states are counted down to −12 eV, or −17 for Y 4d and Al 3p. A shell may have gaps between its marks, so its centre is a mean and needn't be a level. Weight in a distant band can pull a mark far out, and the centre too.", "Densities of states are of both spins, and are converged to about 5%, except beside narrow peaks and in dips. Those at the Fermi level are averaged over about 0.1 eV, so beside a steep edge they take in its tail.", "The rest of the states lies in shells that aren't named, such as most elements' outer s, or in no orbital, as between the atoms. Most metals' empty p shells aren't projected on, so their neighbours' counts and shares take in part of that weight.", "The d shell of Y is wide enough to take in part of the neighbours' states, so its weight in the filled states and at the Fermi level can be too high.", "These states are calculated without spin–orbit coupling, which would split Au 5d."], "values": {"filled_shells": {"Y 4d": {"electrons_per_atom": 2.1, "centre_eV": -2.99, "lower_mark_eV": -6.5, "upper_mark_eV": -0.3}, "Au 5d": {"electrons_per_atom": 9.6, "centre_eV": -5.17, "lower_mark_eV": -6.4, "upper_mark_eV": -3.5}, "Al 3p": {"electrons_per_atom": 2.6, "centre_eV": -3.28, "lower_mark_eV": -7.0, "upper_mark_eV": -0.5}}, "states_at_the_fermi_level_per_eV_per_atom": 0.44, "mean_states_per_eV_per_atom_in_ranges_from_the_fermi_level": {"−1.5 to 0 eV": 0.41, "−0.3 to 0 eV": 0.4, "0 to 0.3 eV": 0.66, "0 to 1.5 eV": 0.46}, "shares_at_the_fermi_level_percent": {"Y 4d": 46, "Al 3p": 13, "Au 5d": 8, "the rest": 32}, "states_at_the_fermi_level_per_eV_per_atom_of_its_element": {"Y 4d": 0.72, "Au 5d": 0.06, "Al 3p": 0.42}}, "structure": {"cell": {"a": 4.486, "c": 25.527}, "sites": [["Y", "6c", 0, 0, 0.425], ["Au", "6c", 0, 0, 0.1854], ["Au", "6c", 0, 0, 0.3035], ["Al", "3a", 0, 0, 0]], "relaxed_in": "r²SCAN", "starting_structure": "a calculated one from the Alexandria database"}, "ground_state": {"method": "r²SCAN", "program": "our DFT code", "energy_above_hull_meV_per_atom": 76, "magnetic_order": "none"}, "notes_on_the_results": {"notes": ["Within 1.5 eV of the Fermi level the density of states, per eV and atom and averaged over about 0.1 eV, is highest (0.82) at +0.35 eV. It stays above half of that from −0.03 to +0.78 eV. Within 1.5 eV of the Fermi level it is lowest (0.18) at +1.25 eV."]}, "run_times": {"this_property": ["Our DFT code, r²SCAN single point with density of states (7 atoms, 9×9×9 k-mesh, 17×17×17 k-mesh for the density of states): 25 s on 16 vCPUs (Intel Xeon)."]}}